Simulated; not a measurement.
{"formula": "K4SrSi3O9", "space_group": "Ama2", "property": "large polarons", "method": {"name": "r²SCAN, by Fröhlich's model and Feynman's solution of it, from the band masses, the Born charges and the vibrations at Γ", "program": "dft", "known_error": "In our tests on six simple semiconductors and halides, the electrons' coupling lay within 20% of the value that follows from measurements in five (listed by Devreese, arXiv:cond-mat/0004497) and was half of it in CuCl (whose measured phonon we took from memory), and holes, edges of d or f bands and compounds of Pb, Bi or Po weren't tested."}, "notes": ["Masses are in electron masses, at the polar phonons' energy from each band edge, and α is the Fröhlich coupling. The model leaves out short-range forces, which can trap a carrier whatever its α.", "Here k is in the reciprocal vectors of the cell that is given.", "The remaining notes are on the crystal's structure and ground state.", "The gap in r²SCAN is typically 20 to 30% too narrow, by our tests."], "caution": "Some of these results are doubtful; see the notes after them.", "values": {"electron_frohlich_coupling": null, "electron_polaron_binding_meV": null, "electron_polaron_mass_m_e": null, "hole_frohlich_coupling": null, "hole_polaron_binding_meV": null, "hole_polaron_mass_m_e": null, "mean_longitudinal_polar_phonon_meV": null}, "structure": {"cell": {"a": 10.999, "b": 7.945, "c": 11.919}, "sites": [["K", "4a", 0, 0, 0], ["K", "4a", 0, 0, 0.4441], ["K", "4b", 0.25, 0.0539, 0.6566], ["K", "4b", 0.25, 0.2234, 0.9491], ["Sr", "4b", 0.25, 0.4901, 0.7099], ["Si", "4b", 0.25, 0.2758, 0.4089], ["Si", "8c", 0.0311, 0.3057, 0.2305], ["O", "4a", 0, 0, 0.6847], ["O", "4b", 0.25, 0.074, 0.4192], ["O", "4b", 0.25, 0.378, 0.524], ["O", "8c", 0.0903, 0.2802, 0.778], ["O", "8c", 0.1027, 0.2134, 0.1314], ["O", "8c", 0.1289, 0.3385, 0.3362]], "relaxed_in": "r²SCAN", "starting_structure": "a calculated one from the Materials Project"}, "ground_state": {"method": "r²SCAN", "program": "dft", "energy_above_hull_meV_per_atom": 0, "magnetic_order": "none"}, "notes_on_the_results": {"notes": ["A vibration at Γ is imaginary, at 28i cm⁻¹, so the crystal would distort. That vibration's kinetic energy is 45% O, 32% K and 20% Sr.", "ε∞ is 2.53. What follows is for the undistorted crystal, and leaves out any vibration that stays imaginary with the long wave's own field. By the others, 1/ε∞ − 1/ε₀, as a mean over directions, is 0.266. The longitudinal polar modes that screen most lie between 21 and 133 meV. One mean stands for them only roughly. Of all this, only ε∞ counts as a value.", "Electrons, at Γ: the conductivity mass is 0.48, and α uses ⟨√m⟩² = 0.48. Summed over the polar modes, α is 3.37, and with a mean phonon of 46 meV the length √(ħ/2mω) is 13.1 Å. The polaron is bound by 163 meV, and its mass is 0.99. None of these numbers for the electrons counts as a value, since the crystal would distort.", "Holes, at a point near k = (0, 0.67, 0): the conductivity mass is 19, and α uses ⟨√m⟩² = 23. Summed over the polar modes, α is 23.36, and with a mean phonon of 46 meV the length √(ħ/2mω) is 1.9 Å. The polaron is bound by 2790 meV, and its mass is 210000. With the band's anisotropy, the coupling is taken to add to the polaron's mass as α = 27.55 would in a round band. By direction and band, the masses run from about 9.4 to 56 or more, so one mass stands for them only roughly. The polaron's binding and mass are unsure, since so strongly coupled a carrier may well trap itself and hop, which a large polaron's model doesn't describe. None of these numbers for the holes counts as a value, since the crystal would distort."]}, "run_times": {"this_property": ["r²SCAN DFPT Γ-point phonons, permittivity and Born charges with their ground state (34 atoms, 24 k-points, further k-points of its own for the field's response): 2.9 min on 16 vCPUs (Intel Xeon).", "r²SCAN single point with band energies, 2 runs (34 atoms, 24 k-points): 47 s (bands at 56 k-points) and 77 s (bands at 98 k-points) on 16 vCPUs (Intel Xeon).", "r²SCAN single point with band energies (34 atoms, 24 k-points, bands at 6 k-points): 47 s on 4 vCPUs (Intel Xeon).", "Together these used 82 vCPU-minutes."]}}